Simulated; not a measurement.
{"formula": "TaNb2Ir", "space_group": "P4_2/mmc", "property": "Mössbauer parameters", "of": {"nucleus": "193Ir"}, "method": {"name": "r²SCAN", "program": "dft", "known_error": "These runs use's own PAW data, which differ from the ground state's."}, "notes": ["Spin–orbit coupling is left out, which can move the gradients at and beside Ta and Ir. In our tests it moved some heavy elements' by next to nothing, and Bi's in Bi₂Se₃ by over half."], "structure": {"cell": {"a": 5.13, "c": 5.181}, "sites": [["Ta", "2e", 0, 0, 0.25], ["Nb", "4k", 0.2492, 0.5, 0.5], ["Ir", "2c", 0, 0.5, 0]], "relaxed_in": "r²SCAN", "starting_structure": "a calculated one from the Open Quantum Materials Database"}, "values": {"sites": {"Ir": {"isomer_shift_mm_per_s": 1.57, "quadrupole_splitting_mm_per_s": -0.65, "Vzz_1e21_V_per_m2": -4.04, "asymmetry": 0.52, "Vzz_axis": "at right angles to c"}}}, "ground_state": {"method": "r²SCAN", "program": "dft", "energy_above_hull_meV_per_atom": 0, "magnetic_order": "none"}, "notes_on_the_results": {"notes": ["The parameters are for atoms at rest. Velocities are for the γ ray of 73 keV. The splitting has the sign of eQVzz, for the ground level's tabulated quadrupole moment Q of +751 mb (Stone, IAEA, INDC(NDS)-0833, 2021).", "By Löwdin's projections in the DFT code, Ir's d orbitals hold 7.79 electrons, and dxy + dx²−y² − (dxz + dyz)/2 − dz² is 0.00, with z along the axis of Vzz. These counts move charge from anions to cations, so they compare only between sites with like neighbours, and to about 0.03 electron. A positive imbalance makes Vzz more positive, but uneven p orbitals, which aren't counted, often outweigh it.", "The isomer shift is against Ir metal, from the density at the nucleus by a straight line that is fitted to the measured shifts of 7 sites. So few sites make the known error itself unsure, and five of them are complex ions, which we calculated in salts of our own choice."]}, "run_times": {"this_property": ["r²SCAN single point with electric field gradients (8 atoms, 2,816 k-points): 2.6 min on 4 vCPUs (Intel Xeon).", "r²SCAN single point with electric field gradients on a coarser k-mesh as a check (8 atoms, 1,296 k-points): 1.8 min on 4 vCPUs (Intel Xeon).", "r²SCAN single point (8 atoms, 640 k-points): 20 s on 4 vCPUs (AMD EPYC).", "Together these used 19 vCPU-minutes."]}}